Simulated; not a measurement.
{"formula": "Rb3La2SmS6", "space_group": "C2/m", "property": "electric field gradients and quadrupole couplings", "method": {"name": "r²SCAN+rVV10", "program": "our DFT code", "known_error": "In our tests on 74 crystals, 83 quadrupole couplings of various elements lay typically 10% from the measured ones, and within 25% four times in five, though small ones can be far off."}, "notes": ["The gradients are for atoms at rest. Vzz is the tensor's principal value of largest size. A coupling is the size of eQVzz/h, for the isotope's tabulated quadrupole moment Q (Stone, IAEA, INDC(NDS)-0833, 2021). A site's number counts its element's sites in the structure's order.", "Any hyperfine field from the 4f moments of Sm is left out.", "The remaining notes are on the crystal's structure and ground state.", "Sm is calculated as trivalent, with its 4f electrons held in the core, so their moment and levels are left out. Its PAW file is pslibrary's, regenerated with an added f projector that was set by agreement with VASP.", "Sm's empty 4f level may really lie below the conduction band, and narrow the gap.", "The gap in r²SCAN+rVV10 is usually too narrow, unless a real 4f level lies inside it."], "values": {"sites": {"Rb1": {"Vzz_1e21_V_per_m2": -5.14, "asymmetry": 0.04, "isotope": "87Rb", "quadrupole_coupling_size_MHz": 16.6, "highest_NQR_line_MHz": 8.31}, "Rb2": {"Vzz_1e21_V_per_m2": -5.06, "asymmetry": 0.0, "isotope": "87Rb", "quadrupole_coupling_size_MHz": 16.3, "highest_NQR_line_MHz": 8.17}, "La": {"Vzz_1e21_V_per_m2": 6.35, "asymmetry": 0.0, "Vzz_axis": "at 58° to its shortest bond (to S)", "isotope": "139La", "quadrupole_coupling_size_MHz": 31.6, "highest_NQR_line_MHz": 6.78}, "Sm": {"Vzz_1e21_V_per_m2": null}, "S1": {"Vzz_1e21_V_per_m2": 0.7, "asymmetry": 0.51, "isotope": "33S", "quadrupole_coupling_size_MHz": 1.18, "highest_NQR_line_MHz": 0.614}, "S2": {"Vzz_1e21_V_per_m2": 0.7, "asymmetry": 0.52, "isotope": "33S", "quadrupole_coupling_size_MHz": 1.17, "highest_NQR_line_MHz": 0.611}}}, "structure": {"cell": {"a": 7.345, "b": 12.722, "c": 7.993, "beta": 107.84}, "sites": [["Rb", "2a", 0, 0, 0], ["Rb", "4g", 0, 0.3327, 0], ["La", "4h", 0, 0.1666, 0.5], ["Sm", "2d", 0, 0.5, 0.5], ["S", "4i", 0.2408, 0, 0.6999], ["S", "8j", 0.2295, 0.337, 0.6997]], "relaxed_in": "r²SCAN+rVV10", "starting_structure": "a calculated one from the Alexandria database"}, "ground_state": {"method": "r²SCAN+rVV10", "program": "our DFT code", "energy_above_hull_meV_per_atom": 2, "magnetic_order_without_4f_moments": "none"}, "notes_on_the_results": {"notes": ["In 10²¹ V/m², Vzz comes out as +4.43 (asymmetry 0.01) at Sm. That isn't given as a value, since the 4f electrons are frozen as a round shell, which leaves out their own gradient."]}, "run_times": {"this_property": ["Our DFT code, r²SCAN+rVV10 single point with electric field gradients (12 atoms, 108 k-points): 6 s on 16 vCPUs (AMD EPYC)."]}}